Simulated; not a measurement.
{"material": "amorphous Ni₆₃Ti₂₁P₁₆", "family": "amorphous metals", "design": {"base": "Ni", "second": "Ti", "second_percent": 21, "third": "P", "third_percent": 16, "fourth": null, "fourth_percent": 0}, "nominal_atomic_percent": {"Ni": 63.0, "P": 16.0, "Ti": 21.0}, "method": "One cell of this glass, which learned potentials quenched from the melt and DFT then relaxed. One cell's values scatter about the glass's. So fast a quench leaves more disorder than a real glass has, and the composition may really crystallise or unmix. VASP then calculated the cells in r²SCAN at one k-point, without spin. A cell counts as relaxed if no force is over 0.15 eV/Å. For the moduli, our DFT code relaxed the atoms of this cell further, to a tolerance of 0.01 eV/Å, in r²SCAN at one k-point, at VASP's volume and with spin treated as in VASP. No atom moved by more than 0.03 Å. Our DFT code then relaxed the atoms again under each of six strains, at ±1%. A cell gives no moduli if an atom then moves by over 0.15 Å. One k-point is coarse for a metal, so a finer mesh could move the moduli either way. The moduli are Voigt's averages, an upper bound. Neighbours are counted within the mean of their solid-angle shells (but within 0.4 Å of the sum of their covalent radii for a pair of B or P with B, Si, P or Ge), and their means are over the atoms. The mean bond length averages each kind of bond's median. The formation energy is from the elements' crystals and molecules, whose runs had their own cutoff and k-meshes, with no correction.", "check_against_measurements": {"summary": "Against measurements on amorphous metals, this method's mean error, and its root-mean-square error in a change, were: density 3% high and 9% (31 cases); Young's modulus 9% low and 17% (58 cases, and 2 with no value). Over amorphous materials of all sorts, they were 1% high and 2% for 50 bond lengths, and 1% high and 13% for 53 coordination numbers. No formation energy or thermal conductivity was compared. Magnetisations were compared almost only for alloys rich in Fe, Co and Ni. The spins start parallel, so a dilute alloy can keep a moment here and really be no ferromagnet, as Co₄₅Y₅₅ did, with 0.12 T. Moduli for which DFT relaxed the atoms under strain, as here, weren't compared with measurements. In those that were, a learned potential proposed how the atoms shift, which relaxes them less fully, and so gives stiffer values. So this record's method is probably further below measured moduli, on average, than that comparison shows.", "properties": {"density": {"bar": "missed, with an error in a change of 9%, against a bar of 5.5% and 80% for predicting no change", "least_change_taken_as_resolved": "10%"}, "Young's modulus": {"bar": "unchecked", "least_change_taken_as_resolved": "22%"}}}, "atoms_in_the_cell": {"Ni": 63, "P": 16, "Ti": 21}, "density_g_per_cm3": 7.303, "youngs_modulus_gpa": 136.006, "mean_coordination": 11.9, "mean_bond_length_angstrom": 2.543, "formation_energy_ev_per_atom": -0.474, "bulk_modulus_gpa": 188.758, "shear_modulus_gpa": 49.281, "failures": [], "structure_from_the_learned_potential": {"cubic_cell_side_angstrom": 10.567, "positions_angstrom": {"Ni": [[4.156, 4.511, 6.669], [6.85, 2.813, 4.195], [5.664, 8.87, 5.165], [7.036, 8.483, 8.944], [8.875, 7.028, 2.793], [4.958, 10.3, 3.413], [8.767, 2.107, 5.986], [10.298, 0.115, 7.698], [4.09, 6.637, 5.17], [8.902, 6.808, 6.949], [4.403, 4.562, 9.176], [3.43, 10.284, 1.656], [1.069, 9.95, 2.019], [5.48, 6.133, 0.987], [0.776, 9.308, 4.448], [0.016, 8.58, 6.566], [8.231, 4.409, 6.122], [7.997, 4.811, 3.639], [8.191, 10.252, 0.672], [8.916, 6.277, 0.088], [3.287, 4.981, 1.242], [10.529, 10.264, 10.172], [5.576, 4.453, 2.771], [5.81, 10.21, 1.117], [2.779, 3.151, 10.179], [5.92, 2.477, 8.898], [2.008, 10.236, 6.409], [3.384, 6.548, 7.818], [1.511, 3.313, 4.197], [0.762, 6.412, 7.653], [7.572, 1.01, 2.617], [9.556, 8.144, 8.878], [6.815, 1.727, 0.417], [1.941, 6.012, 3.201], [3.935, 8.782, 6.909], [2.017, 5.42, 5.626], [6.015, 4.989, 5.199], [3.084, 2.317, 2.267], [4.74, 8.302, 1.952], [1.662, 5.295, 9.83], [9.893, 8.396, 0.963], [9.598, 3.939, 0.674], [7.317, 0.919, 7.468], [6.265, 0.088, 9.404], [10.332, 2.596, 7.826], [2.528, 0.56, 3.989], [4.418, 0.56, 7.719], [1.375, 1.475, 0.585], [9.436, 10.476, 5.394], [4.661, 1.841, 4.415], [5.594, 6.598, 9.16], [8.252, 8.398, 4.82], [5.063, 3.449, 0.632], [8.18, 9.264, 6.995], [3.062, 2.149, 6.185], [0.301, 6.075, 1.407], [7.605, 3.294, 1.847], [6.996, 9.171, 2.915], [9.725, 1.458, 1.596], [10.34, 4.899, 3.457], [6.411, 4.74, 7.727], [5.43, 1.895, 2.302], [10.54, 4.095, 5.875]], "P": [[4.009, 6.372, 2.78], [5.988, 9.605, 7.349], [7.98, 6.297, 5.126], [0.418, 7.021, 9.968], [7.569, 5.531, 1.664], [3.849, 2.664, 8.19], [3.623, 6.425, 10.003], [4.042, 0.075, 5.505], [0.523, 7.854, 2.796], [0.605, 3.195, 9.842], [7.722, 6.463, 8.799], [2.229, 10.084, 10.437], [2.168, 7.606, 6.215], [7.945, 3.071, 7.879], [8.617, 10.096, 9.057], [0.96, 1.51, 2.876]], "Ti": [[7.026, 4.349, 10.113], [2.315, 7.743, 1.001], [9.633, 4.904, 8.581], [3.084, 8.63, 3.946], [6.261, 6.959, 3.526], [9.297, 2.642, 3.709], [0.642, 1.544, 5.68], [6.052, 7.021, 6.741], [7.151, 7.982, 0.731], [4.281, 1.259, 10.544], [1.813, 4.064, 7.574], [3.768, 4.128, 4.247], [5.815, 2.705, 6.329], [1.63, 8.717, 8.495], [4.499, 8.857, 9.727], [0.007, 6.748, 5.0], [9.323, 9.888, 2.989], [1.774, 1.15, 8.538], [8.89, 1.866, 9.832], [1.255, 3.869, 1.747], [7.122, 0.333, 4.937]]}}, "structure_relaxed_by_dft": {"cubic_cell_side_angstrom": 10.573, "positions_angstrom": {"Ni": [[4.192, 4.473, 6.698], [6.832, 2.79, 4.175], [5.641, 8.85, 5.167], [7.094, 8.515, 9.025], [8.911, 6.966, 2.799], [4.961, 10.305, 3.433], [8.786, 2.168, 5.981], [10.32, 0.114, 7.693], [4.159, 6.638, 5.229], [8.92, 6.788, 6.952], [4.434, 4.582, 9.215], [3.428, 10.37, 1.678], [1.062, 9.963, 2.024], [5.402, 6.199, 0.883], [0.736, 9.374, 4.459], [0.033, 8.62, 6.569], [8.224, 4.456, 6.148], [7.955, 4.758, 3.581], [8.18, 10.258, 0.643], [8.883, 6.259, 0.087], [3.272, 4.998, 1.247], [10.541, 10.294, 10.177], [5.522, 4.494, 2.704], [5.803, 10.187, 1.101], [2.746, 3.189, 10.143], [5.902, 2.483, 8.886], [2.087, 10.207, 6.454], [3.307, 6.469, 7.807], [1.508, 3.373, 4.236], [0.734, 6.405, 7.609], [7.594, 1.036, 2.579], [9.582, 8.219, 8.834], [6.794, 1.71, 0.378], [1.911, 5.964, 3.201], [4.016, 8.705, 6.991], [2.083, 5.445, 5.655], [6.023, 4.935, 5.144], [3.107, 2.382, 2.338], [4.714, 8.333, 2.001], [1.661, 5.318, 9.827], [9.889, 8.392, 0.938], [9.568, 3.91, 0.797], [7.386, 0.955, 7.504], [6.22, 0.102, 9.375], [10.323, 2.602, 7.818], [2.562, 0.545, 4.0], [4.38, 0.529, 7.718], [1.476, 1.446, 0.61], [9.416, 10.522, 5.41], [4.654, 1.842, 4.435], [5.564, 6.684, 9.033], [8.255, 8.431, 4.795], [5.007, 3.404, 0.636], [8.157, 9.264, 6.966], [3.05, 2.145, 6.177], [0.279, 6.074, 1.396], [7.504, 3.296, 1.806], [6.971, 9.193, 2.927], [9.807, 1.367, 1.585], [10.303, 4.875, 3.458], [6.407, 4.748, 7.731], [5.429, 1.85, 2.299], [10.553, 4.19, 5.923]], "P": [[3.998, 6.383, 2.812], [6.009, 9.589, 7.396], [8.181, 6.304, 4.99], [0.344, 6.988, 9.951], [7.458, 5.572, 1.64], [3.834, 2.652, 8.208], [3.613, 6.46, 9.984], [4.091, 0.027, 5.524], [0.554, 7.869, 2.785], [0.58, 3.201, 9.855], [7.721, 6.482, 8.789], [2.209, 10.027, 10.485], [2.198, 7.655, 6.242], [7.953, 3.098, 7.899], [8.612, 10.17, 9.038], [0.982, 1.52, 2.935]], "Ti": [[6.998, 4.37, 10.103], [2.313, 7.703, 1.024], [9.664, 4.914, 8.603], [3.095, 8.604, 4.01], [6.266, 6.939, 3.536], [9.309, 2.579, 3.669], [0.645, 1.55, 5.693], [6.249, 7.004, 6.645], [7.196, 7.989, 0.805], [4.238, 1.264, 10.524], [1.817, 4.044, 7.579], [3.792, 4.159, 4.26], [5.837, 2.694, 6.347], [1.651, 8.67, 8.544], [4.517, 8.884, 9.835], [0.095, 6.829, 4.99], [9.314, 9.85, 2.99], [1.761, 1.139, 8.576], [8.914, 1.897, 9.863], [1.226, 3.84, 1.737], [7.114, 0.333, 4.93]]}}, "run_times": ["tight r²SCAN relaxation in our DFT code, 6 runs (100 atoms): 29 to 71 s each on 16 vCPUs (AMD EPYC).", "r²SCAN relaxations in our DFT code at a strain of each sign, 26 runs (100 atoms): 53 to 153 s each on 16 vCPUs (AMD EPYC, Intel Xeon)."]}